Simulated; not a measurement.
{"formula": "Cd(BF4)Br", "space_group": "C2/m", "property": "refractive index and optical absorption", "method": {"name": "r²SCAN+rVV10 by independent particles, moved to HSE06's gap, without excitons, local fields, phonons or spin–orbit coupling", "program": "dft", "known_error": "In our tests on 54 crystals with direct gaps over 1.2 eV, it missed the refractive index measured below the gap by 3% on average, while Abbe numbers were about a quarter too high, and absorption near the edge was often only half the measured."}, "notes": ["Local fields, which are strong in a molecule or a molecular ion, would lower the index most along its bonds, and can halve the birefringence.", "The onsets rest on HSE06's gap, which is too narrow in such halides, and leave out excitons, which lower a real edge and so take back part of that error. In our tests on five, that gap lay from 1.5 eV under the measured edge of absorption to 0.3 above it.", "The remaining notes are on the crystal's structure and ground state.", "The gap of a halide in r²SCAN+rVV10 is typically 25 to 35% too narrow, by our tests."], "caution": "Some of these results are doubtful; see the notes after them.", "structure": {"cell": {"a": 9.948, "b": 6.842, "c": 7.531, "beta": 118.66}, "sites": [["Cd", "4i", 0.192, 0, 0.1809], ["B", "4i", 0.4019, 0, 0.7082], ["Br", "4i", 0.0692, 0, 0.794], ["F", "4i", 0.3664, 0, 0.5013], ["F", "4i", 0.4386, 0, 0.1741], ["F", "8j", 0.1625, 0.334, 0.2552]], "relaxed_in": "r²SCAN+rVV10", "starting_structure": "a calculated one from the Alexandria database"}, "values": {"refractive_index_at_long_wavelengths": 1.61, "electronic_permittivity": 2.6, "refractive_index_at_589_nm": 1.64, "refractive_index_at_589_nm_by_polarisation": {"along b": 1.55, "perpendicular to the bc plane": 1.65, "along c": 1.71}, "birefringence_at_long_wavelengths": 0.144, "birefringence_at_589_nm": 0.162, "abbe_number": 36, "onset_of_direct_absorption_at_1_per_μm_eV": 4.73, "onset_above_band_gap_eV": 0.04, "onset_of_direct_absorption_at_10_per_μm_eV": 5.42, "direct_absorption_at_589_nm_per_μm": 0, "efficiency_of_an_ideal_solar_cell_0.5_μm_thick_by_direct_absorption_percent": 0.0}, "ground_state": {"method": "r²SCAN+rVV10", "program": "dft", "energy_above_hull_meV_per_atom": 66, "magnetic_order": "none"}, "notes_on_the_results": {"notes": ["Every transition is moved up by 0.84 eV, which makes the least direct gap 4.71 eV, as in HSE06. That is also its band gap, to within 0.02 eV.", "The transition across r²SCAN+rVV10's least direct gap, at Γ, is allowed: its Kane energy 2|p|²/m is 1.47 eV, as a mean over polarisations.", "Some polarisation reaches 1 per μm at 4.71 eV, and at 5.36 eV all of them do, a spread of 0.66 eV. The first polarisation lies at 23° from c and the last at 49° from a, 87° apart.", "Up to 12 eV, the mean ε₂, smoothed by 0.1 eV, has 5 peaks, of which the lowest in energy and the most prominent are 1.6 at 5.9 eV, 1.8 at 6.5 eV, 3.4 at 9.5 eV and 2.5 at 10.5 eV.", "Spin–orbit coupling, which is left out, narrows the band gap by 0.08 eV, and may move the onsets by as much.", "The remaining notes are on the crystal's structure and ground state.", "The crystal's relaxation moved far from the starting structure.", "The crystal's strongest bonds, judged by their lengths, formed layers before its relaxation, and now form a three-dimensional network.", "Started from a learned potential's guess instead, DFT relaxes the crystal into another form, with space group C2/m and 17.46 Å³ per atom, which is 4 meV per atom lower."]}, "run_times": {"this_property": ["HSE06 single point with band energies (14 atoms, 3×3×3 k-mesh, bands at 5 k-points): 19 s on 16 vCPUs (Intel Xeon).", "r²SCAN+rVV10 single point with independent-particle optics (14 atoms, 72 k-points, 36-point k-mesh for the optics, 105 bands, k·p interpolation between the k-points): 76 s on 4 vCPUs (Intel Xeon).", "r²SCAN+rVV10 single point with independent-particle optics (14 atoms, 72 k-points, 1 k-point for the optics, 27 empty bands): 38 s on 4 vCPUs (Intel Xeon).", "Together these used 13 vCPU-minutes."]}}